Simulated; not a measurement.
{"formula": "CsNaS", "space_group": "P4/nmm", "property": "spin–orbit splittings at the band edges", "method": {"name": "r²SCAN with spin–orbit coupling", "program": "dft", "known_error": "In our tests on 11 semiconductors with no atom heavier than tellurium, r²SCAN's split-off energies were typically 5% under the measured ones (in Carrier and Wei, arXiv:cond-mat/0403409), while its gaps are usually too narrow, and its spin splittings have had only one test against measurement (Sakano et al., arXiv:1205.3005)."}, "notes": ["The bands, and so the gap, were made self-consistent with spin–orbit coupling, with no atom moved.", "The crystal has an inversion, which with time reversal keeps every level twofold, so no band's spins are split.", "The remaining notes are on the crystal's structure and ground state.", "The gap in r²SCAN+rVV10 is typically 20 to 30% too narrow, by our tests."], "caution": "The crystal's structure or ground state is in some doubt; see the notes after the results.", "structure": {"origin_choice": 2, "cell": {"a": 4.763, "c": 7.806}, "sites": [["Cs", "2c", 0.25, 0.25, 0.3523], ["Na", "2a", 0.75, 0.25, 0], ["S", "2c", 0.25, 0.25, 0.8078]], "relaxed_in": "r²SCAN+rVV10", "starting_structure": "a measured one from the Crystallography Open Database"}, "values": {"r²SCAN_gap_without_the_coupling_eV": 3.05, "r²SCAN_gap_with_the_coupling_eV": 3.01, "valence_top_at": "Z", "conduction_bottom_at": "Γ", "valence_spin_splitting_meV": 0, "valence_spin_splitting_coefficient_α_eV_Å": 0, "conduction_spin_splitting_meV": 0, "conduction_spin_splitting_coefficient_α_eV_Å": 0}, "ground_state": {"method": "r²SCAN+rVV10", "program": "dft", "energy_above_hull_meV_per_atom": 0, "magnetic_order": "none"}, "notes_on_the_results": {"notes": ["Without the coupling, neither edge is a threefold level that lies clear of the other bands, so no split-off energy is given.", "The remaining notes are on the crystal's structure and ground state.", "Learned potentials relaxed some other structures of this formula and put them higher, and DFT didn't calculate them, so one may still be lower."]}, "run_times": {"this_property": ["r²SCAN single point, 2 runs (6 atoms): 5 s (75 k-points) and 6 s (216 k-points) on 4 vCPUs (AMD EPYC).", "r²SCAN single point with band energies, 4 runs (6 atoms, 75 k-points): from 4 s (bands at 14 k-points) to 7 s (bands at 59 k-points) on 4 vCPUs (AMD EPYC), summing to 19 s.", "r²SCAN+SOC single point with band energies (6 atoms, 75 k-points, with a search for the band edges over many further k-points): 6 s on 16 vCPUs (AMD EPYC).", "Together these used 3.6 vCPU-minutes."]}}